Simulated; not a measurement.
{"formula": "Y6ZnIn", "space_group": "I4/mmm", "property": "plasma frequency and Fermi velocity", "method": {"name": "r²SCAN", "program": "The DFT code and BoltzTraP2 26.3.1", "known_error": "In our tests on 28 metals, its plasma frequencies missed the measured ones by 13% in the median and were mostly too high, most of all in the magnets Fe and FeSn, at 1.7 and 2.6 times the measured."}, "notes": ["BoltzTraP2 interpolated the bands from 1944 irreducible k-points. The sums over the Fermi surface are at 300 K, without spin–orbit coupling. The plasma frequency is Drude's, unscreened. All electrons are taken to have one mean free path λ, which isn't calculated. Correlations that make electrons heavier are left out.", "These are the figures of the magnetic order that is given, and can change much with that order."], "caution": "The crystal's structure or ground state is in some doubt; see the notes after the results.", "structure": {"cell": {"a": 5.311, "c": 16.48}, "sites": [["Y", "4e", 0, 0, 0.2514], ["Y", "8g", 0, 0.5, 0.1083], ["Zn", "2a", 0, 0, 0], ["In", "2b", 0, 0, 0.5]], "relaxed_in": "r²SCAN", "starting_structure": "a calculated one from the Alexandria database"}, "values": {"plasma_frequency_eV": 2.6, "rms_fermi_velocity_1e5_m_per_s": 4.05, "resistivity_times_mean_free_path_1e-16_ohm_m2": 31.9, "lowest_plasma_frequency_eV": 0.9, "highest_plasma_frequency_eV": 3.12, "resistivity_times_mean_free_path_along_best_axis_1e-16_ohm_m2": 22.6, "resistivity_times_mean_free_path_along_worst_axis_1e-16_ohm_m2": 183}, "ground_state": {"method": "r²SCAN", "program": "dft", "energy_above_hull_meV_per_atom": 54, "magnetic_order": "antiferromagnetic"}, "notes_on_the_results": {"notes": ["The plasma frequency is 3.12 eV in the ab plane and 0.90 along c, with a root mean square of 2.60. On their own k-mesh, these sums have 0.46 states per eV and atom at the Fermi level.", "The resistivity times λ is 22.6 × 10⁻¹⁶ Ω m² in the ab plane and 183 along c, with a harmonic mean of 31.9.", "The remaining notes are on the crystal's structure and ground state.", "DFT often gives a metal weak moments that the real one lacks, so this one's may not be real."]}, "run_times": {"this_property": ["r²SCAN single point with band energies, 14 runs (16 atoms, 196 k-points, spin-polarised): from 26 s (bands at 26 k-points) to 1.7 min (bands at 648 k-points) on 16 vCPUs (AMD EPYC), summing to 16 min.", "BoltzTraP2, band interpolation and Boltzmann transport, 6 runs (16 atoms, 26 bands): from 3 s (26 irreducible k-points) to 35 s (1,944 irreducible k-points) on 4 vCPUs (AMD EPYC), summing to 57 s.", "Together these used 4.5 vCPU-hours."]}}